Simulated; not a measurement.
{"formula": "SnBiSb2", "space_group": "R-3m", "property": "Bader charges", "method": {"name": "r²SCAN+rVV10, with Bader's analysis of the density", "program": "our DFT code", "known_error": "In our tests on over 100 crystals, our DFT code's and VASP's mean charges of an element differed by 0.01 e in the median, and by about 0.3 e at most, in perchlorates, where our DFT code's match a calculation with all the electrons."}, "notes": ["A Bader charge is not an oxidation state: in a salt it's usually smaller, and in an alloy it also counts how the atoms share the space.", "Our own script averages the atoms' charges, and gives any maximum of the density on a bond between two like atoms of a non-metal or metalloid to those atoms.", "Electrons between the atoms, as in an electride, count as an atom's unless the density has a maximum there.", "The values leave out spin–orbit coupling."], "structure": {"cell": {"a": 4.387, "c": 21.551}, "sites": [["Sn", "3a", 0, 0, 0], ["Bi", "3b", 0, 0, 0.5], ["Sb", "6c", 0, 0, 0.2538]], "relaxed_in": "r²SCAN+rVV10", "starting_structure": "a calculated one from the Alexandria database"}, "values": {"mean_charges_e": {"Sn": 0.35, "Bi": 0.28, "Sb": -0.31}, "mean_basin_volumes_Å3": {"Sn": 25.8, "Bi": 29.9, "Sb": 32.0}}, "ground_state": {"method": "r²SCAN+rVV10", "program": "our DFT code", "energy_above_hull_meV_per_atom": 33, "magnetic_order": "none"}, "run_times": {"this_property": ["Our DFT code, r²SCAN+rVV10 single point with Bader charges (4 atoms, 2,048 k-points): 27 s on 4 vCPUs (Intel Xeon)."]}}